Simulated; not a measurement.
{"formula": "NbNi6Sb", "space_group": "Pmm2", "property": "Mössbauer parameters", "of": {"nucleus": "121Sb"}, "method": {"name": "r²SCAN", "program": "dft", "known_error": "In our tests its isomer shifts missed 16 measured ones by 0.5 mm/s on average, and its quadrupole couplings missed 83 measured ones of various elements, three of them Sb's, by 10% in the median."}, "notes": ["The parameters are for atoms at rest. Velocities are for the γ ray of 37.13 keV. The coupling is eQVzz, for the ground level's tabulated quadrupole moment Q of −543 mb (Stone, IAEA, INDC(NDS)-0833, 2021).", "The isomer shift is against InSb, from the density at the nucleus by a straight line that is fitted to the measured shifts of 16 sites. In our tests that line put InSb itself at +0.47 mm/s, and not at zero. How well it ranks similar crystals hasn't been tested.", "Spin–orbit coupling is left out, which can move the gradients at and beside Sb. In our tests it moved some heavy elements' by next to nothing, and Bi's in Bi₂Se₃ by over half."], "structure": {"cell": {"a": 4.227, "b": 5.161, "c": 4.496}, "sites": [["Nb", "1a", 0, 0, 0], ["Ni", "1b", 0, 0.5, 0.0154], ["Ni", "1c", 0.5, 0, 0.6515], ["Ni", "2g", 0, 0.2507, 0.4936], ["Ni", "2h", 0.5, 0.2489, 0.1708], ["Sb", "1d", 0.5, 0.5, 0.6758]], "relaxed_in": "r²SCAN", "starting_structure": "a calculated one from the Open Quantum Materials Database"}, "values": {"sites": {"Sb": {"isomer_shift_mm_per_s": 3.98, "quadrupole_coupling_mm_per_s": -0.66, "Vzz_1e21_V_per_m2": 1.5, "asymmetry": 0.34, "Vzz_axis": "along b (towards a neighbouring Ni)"}}}, "ground_state": {"method": "r²SCAN", "program": "dft", "energy_above_hull_meV_per_atom": 58, "magnetic_order": "none"}, "notes_on_the_results": {"notes": ["By Löwdin's projections, Sb's valence shell holds 1.53 s and 3.68 p electrons, of which the p orbital along the axis of Vzz holds 1.20 electrons, and the two across it 1.24 each on average. These counts move charge from anions to cations, so they compare only between sites with like neighbours, and to about 0.03 electron. In our tests an imbalance of under 0.2 electron followed the gradient poorly. In a few test crystals an s electron was worth about −19 mm/s of shift, and a p electron +1."]}, "run_times": {"this_property": ["r²SCAN single point with electric field gradients, 2 runs (8 atoms): 55 s (4,004 k-points) and 67 s (1,936 k-points) on 16 vCPUs.", "r²SCAN single point (8 atoms, 896 k-points): 2.3 min on 4 vCPUs (Intel Xeon).", "Together these used 42 vCPU-minutes."]}}